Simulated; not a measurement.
{"material": "amorphous SiO₂/largely crystalline HfO₂ with an oxide layer of 75% Ca and 25% Zr", "family": "dipole layers between amorphous silica and largely crystalline hafnia", "design": {"dopant": "Ca", "codopant": "Zr", "share": 25}, "added_cations_1e14_per_cm2": {"Ca": 5.44, "Zr": 1.81}, "method": "Learned potentials made this structure. NEP89 quenched the two films, and PET-MAD relaxed them, and then, with every mass set to 25 u, melted the middle of the stack at 5000 K, held it at 3200 K for 4.5 ps, cooled it to 1400 K in 9 ps and then to 100 K, and relaxed it. r²SCAN at 500 eV (PAW, Γ point, dipole correction) then relaxed it for up to 12 steps, towards 0.12 eV/Å. Atoms tagged 0 stayed where the potentials put them, and those tagged 2 moved as one body. The undoped stacks' and crystalline oxides' values were calculated beforehand in the DFT code, with the same PAW files. A threshold shift is the vacuum step of a blank, which is the same stack with a layer of HfO₂, less this stack's.", "check_against_measurements": "This method missed its check: for six elements, differences between mean shifts were 0.32 V off, where 0.25 was allowed and predicting no change gives 0.44. That supports a large change's direction, and not its size. The other quantities are unchecked. No measured shift was compared for Ca. No measured shift was compared for Zr.", "limits": "There is no silicon channel, gate metal or fixed charge, and the layer was put at the interface by hand. The potentials have no explicit long-range electrostatics. PET-MAD's energies favour large dipoles more than r²SCAN's do, so it probably exaggerates differences between layers. The slab's free faces can set its gap. The melt's height is fixed by an assumed volume for each oxide, which the added thickness mostly repeats.", "note": "This is one small glass. Its step scatters from glass to glass by 0.6 to 1.2 V, depending on the layer, so only the mean of many is a prediction. A state's shares are as the DFT code divides it among the atoms, and another division would give other shares.", "zero_of_the_shifts": "The blank only adds HfO₂ to HfO₂, which should shift nothing, yet its vacuum step lies 0.26 ± 0.05 V from that of the stack with no layer, for an unknown cause. So the zero of these shifts is unsure by about that much, and those from the blank were mostly more negative than the measured ones.", "threshold_shift_of_all_cells_V": {"mean": -0.646, "standard_error": 0.07, "cells": 127, "mean_from_the_stack_with_no_layer": -0.382}, "r2SCAN": {"vacuum_step_hafnia_less_silica_eV": -0.997, "slab_gap_eV": 4.425, "highest_filled_state_shares": {"O": 0.95, "Si": 0.01, "Hf": 0.04, "Ca": 0.0, "Zr": 0.0}, "lowest_empty_state_shares": {"O": 0.44, "Si": 0.02, "Hf": 0.25, "Ca": 0.02, "Zr": 0.26}, "threshold_shift_V": -0.68, "largest_force_left_eV_per_angstrom": 0.097, "dopants": {"Ca": {"effective_coordination_number": 4.87, "oxygen_bond_angstrom": 2.317, "share_of_its_oxygens_on_Si": 0.74, "share_of_its_oxygens_on_Hf": 0.35}, "Zr": {"effective_coordination_number": 4.58, "oxygen_bond_angstrom": 2.043, "share_of_its_oxygens_on_Si": 0.5, "share_of_its_oxygens_on_Hf": 0.5}}, "Si_O_Si_bridges": 38, "oxygens_on_one_Si": 19, "O_O_bonds": 0}, "structure_from_the_learned_potentials": {"cell_angstrom": [10.5, 10.5, 29.0], "elements": "O O O O Si O O Si Si Si O O Si O O O O Si Si O O O O O Si Si O Si O O O O O Si Si Si O Si Si Si Si O O O O O O Si O O O O O O O O O O Si Si Si O O Si O O Si O O O Si O O O Hf O O Hf O O O Hf O O Hf O Hf Hf O O O O Hf Hf Hf O O O Hf Hf O O O O O O O Hf Hf Hf Hf O O Hf Hf O O O O Hf O O Hf Hf O Hf O Hf O O O Hf O O O O O O Hf O O O O O Ca O Zr O Zr O Ca O O O Ca Ca Ca O Ca O O O", "tags": "010010111110011101101110100110101000000001110010011010100001000001101110212112121222212221121112211222222211111112221111121121121212121222221211111111111111111111", "positions_angstrom": [[6.782, 2.084, 7.575], [9.261, 8.27, 10.891], [2.41, 1.189, 8.372], [6.141, 0.869, 5.335], [2.557, 9.975, 14.332], [6.708, 7.78, 6.604], [5.184, 8.936, 9.953], [0.638, 2.823, 11.402], [0.281, 5.242, 9.821], [8.506, 4.593, 11.809], [1.238, 1.311, 10.885], [4.824, 8.987, 5.456], [7.979, 6.825, 7.022], [6.969, 4.102, 11.419], [4.497, 6.313, 9.827], [4.909, 7.401, 12.064], [10.348, 5.186, 8.257], [2.316, 0.537, 9.869], [8.48, 7.293, 9.979], [9.706, 1.882, 7.978], [4.284, 4.653, 12.528], [7.076, 6.853, 15.041], [1.184, 6.237, 10.632], [5.014, 4.557, 7.772], [5.172, 10.36, 10.779], [10.426, 5.354, 6.642], [1.465, 5.712, 6.19], [8.339, 0.436, 14.811], [1.969, 9.463, 9.528], [2.702, 5.34, 8.468], [9.51, 3.276, 11.843], [10.083, 3.88, 6.085], [0.732, 3.705, 10.062], [9.359, 0.531, 8.812], [7.016, 2.098, 5.962], [4.957, 0.007, 6.064], [5.346, 5.989, 5.514], [6.513, 0.741, 8.432], [1.21, 9.049, 8.096], [5.143, 7.518, 6.123], [9.977, 2.309, 6.431], [9.115, 5.555, 10.508], [3.671, 0.484, 10.732], [1.631, 3.273, 12.587], [9.336, 6.486, 6.146], [7.905, 10.429, 8.451], [5.985, 10.229, 12.128], [2.366, 6.455, 7.341], [0.948, 1.643, 6.096], [3.761, 8.889, 14.282], [6.04, 1.009, 9.939], [7.331, 5.355, 7.211], [8.841, 5.08, 15.969], [8.602, 1.874, 5.622], [4.516, 3.747, 10.143], [1.222, 7.476, 7.886], [6.362, 3.542, 5.562], [3.753, 7.246, 6.987], [2.174, 0.802, 6.776], [5.415, 7.445, 10.564], [5.979, 4.816, 6.492], [10.334, 9.829, 8.371], [5.356, 10.391, 7.661], [4.13, 4.898, 9.089], [1.809, 9.721, 6.748], [2.412, 10.327, 15.998], [5.32, 3.83, 11.598], [3.577, 0.885, 5.956], [9.253, 0.827, 10.39], [2.906, 0.828, 13.543], [7.784, 5.382, 14.781], [8.545, 7.534, 8.342], [7.59, 5.509, 21.838], [9.004, 4.122, 19.166], [2.338, 6.628, 22.135], [4.398, 6.943, 18.007], [4.185, 2.913, 15.162], [9.34, 1.377, 22.136], [2.559, 6.911, 19.927], [7.588, 8.036, 21.646], [5.766, 1.557, 20.014], [4.088, 4.045, 23.235], [4.08, 2.788, 21.652], [5.839, 8.001, 23.598], [2.338, 1.38, 22.136], [6.732, 3.878, 17.584], [5.84, 6.627, 22.13], [4.088, 9.294, 23.233], [2.341, 5.194, 23.665], [2.02, 7.112, 16.85], [0.644, 2.031, 17.952], [0.585, 8.035, 21.649], [7.6, 7.974, 19.602], [2.264, 0.625, 17.96], [4.011, 2.949, 19.515], [5.842, 5.193, 23.658], [0.586, 2.786, 21.654], [3.666, 9.687, 18.47], [5.765, 0.199, 18.34], [5.84, 1.378, 22.135], [9.339, 2.75, 23.606], [2.336, 8.002, 23.604], [5.838, 10.442, 23.661], [2.34, 10.444, 23.662], [4.088, 0.263, 21.842], [7.588, 2.785, 21.65], [5.782, 4.103, 19.928], [9.301, 5.785, 17.808], [7.428, 2.859, 19.458], [0.438, 3.308, 19.473], [4.196, 8.146, 19.629], [2.292, 4.074, 19.734], [4.016, 4.438, 17.947], [0.588, 9.29, 23.233], [7.589, 9.29, 23.231], [9.34, 10.44, 23.663], [7.27, 6.741, 17.898], [0.679, 9.937, 18.174], [5.861, 6.796, 20.053], [5.982, 2.84, 15.978], [9.168, 6.791, 19.824], [7.589, 0.26, 21.844], [2.457, 5.812, 18.251], [5.727, 5.431, 18.436], [9.338, 7.999, 23.601], [7.657, 8.29, 16.395], [0.601, 4.98, 18.099], [7.59, 4.044, 23.231], [5.916, 9.315, 19.774], [9.338, 5.193, 23.66], [4.372, 1.672, 17.792], [0.589, 4.042, 23.238], [2.512, 1.476, 19.855], [5.838, 2.753, 23.603], [5.941, 9.317, 16.837], [0.589, 0.259, 21.843], [0.591, 5.508, 21.844], [2.338, 2.752, 23.608], [9.341, 6.626, 22.131], [4.08, 8.038, 21.648], [9.303, 1.656, 19.913], [4.088, 5.511, 21.843], [7.411, 1.41, 17.991], [9.467, 7.548, 16.821], [10.274, 9.9, 12.017], [5.249, 2.375, 12.295], [9.497, 0.539, 18.115], [8.451, 5.356, 13.23], [3.495, 2.674, 13.367], [6.949, 6.973, 10.366], [5.876, 8.62, 13.609], [7.065, 1.411, 15.157], [8.222, 9.391, 18.337], [1.154, 9.311, 13.869], [0.616, 8.744, 16.097], [2.904, 6.389, 12.013], [7.553, 1.454, 11.818], [6.64, 4.239, 14.788], [3.834, 8.414, 16.434], [9.364, 0.326, 16.1], [7.799, 9.383, 14.718], [8.995, 0.755, 13.39]]}, "structure_after_r2SCAN": {"cell_angstrom": [10.5, 10.5, 29.0], "elements": "O O O O Si O O Si Si Si O O Si O O O O Si Si O O O O O Si Si O Si O O O O O Si Si Si O Si Si Si Si O O O O O O Si O O O O O O O O O O Si Si Si O O Si O O Si O O O Si O O O Hf O O Hf O O O Hf O O Hf O Hf Hf O O O O Hf Hf Hf O O O Hf Hf O O O O O O O Hf Hf Hf Hf O O Hf Hf O O O O Hf O O Hf Hf O Hf O Hf O O O Hf O O O O O O Hf O O O O O Ca O Zr O Zr O Ca O O O Ca Ca Ca O Ca O O O", "tags": "010010111110011101101110100110101000000001110010011010100001000001101110212112121222212221121112211222222211111112221111121121121212121222221211111111111111111111", "positions_angstrom": [[6.782, 2.084, 7.575], [9.378, 8.122, 10.804], [2.41, 1.189, 8.372], [6.141, 0.869, 5.335], [2.236, 9.553, 14.166], [6.708, 7.78, 6.604], [5.185, 8.893, 9.938], [0.533, 2.68, 11.358], [0.29, 5.165, 9.83], [8.418, 4.477, 11.703], [1.208, 1.209, 10.816], [4.824, 8.987, 5.456], [7.979, 6.825, 7.022], [6.861, 4.003, 11.371], [4.576, 6.31, 9.738], [4.929, 7.308, 12.049], [10.348, 5.186, 8.257], [2.32, 0.496, 9.84], [8.501, 7.19, 9.952], [9.706, 1.882, 7.978], [4.157, 4.494, 12.604], [6.709, 6.266, 14.91], [1.208, 6.096, 10.698], [5.014, 4.557, 7.772], [5.161, 10.315, 10.745], [10.426, 5.354, 6.642], [1.465, 5.712, 6.19], [8.239, -0.156, 14.56], [1.992, 9.425, 9.508], [2.702, 5.34, 8.468], [9.418, 3.159, 11.798], [10.083, 3.88, 6.085], [0.676, 3.605, 10.052], [9.359, 0.531, 8.812], [7.016, 2.098, 5.962], [4.957, 0.007, 6.064], [5.346, 5.989, 5.514], [6.513, 0.741, 8.432], [1.21, 9.049, 8.096], [5.143, 7.518, 6.123], [9.977, 2.309, 6.431], [9.082, 5.449, 10.451], [3.662, 0.451, 10.717], [1.514, 2.988, 12.602], [9.336, 6.486, 6.146], [7.905, 10.429, 8.451], [5.911, 10.162, 12.125], [2.366, 6.455, 7.341], [0.948, 1.643, 6.096], [3.332, 8.342, 14.01], [6.041, 0.975, 9.943], [7.331, 5.355, 7.211], [8.609, 4.598, 15.788], [8.602, 1.874, 5.622], [4.416, 3.739, 10.155], [1.222, 7.476, 7.886], [6.362, 3.542, 5.562], [3.753, 7.246, 6.987], [2.174, 0.802, 6.776], [5.439, 7.402, 10.556], [5.979, 4.816, 6.492], [10.334, 9.829, 8.371], [5.356, 10.391, 7.661], [4.13, 4.898, 9.089], [1.809, 9.721, 6.748], [2.05, 9.753, 15.82], [5.2, 3.746, 11.621], [3.577, 0.885, 5.956], [9.239, 0.849, 10.379], [2.758, 0.435, 13.5], [7.612, 4.938, 14.568], [8.545, 7.534, 8.342], [7.12, 4.85, 21.592], [8.578, 3.512, 19.009], [1.868, 5.969, 21.888], [3.961, 6.348, 17.744], [4.214, 2.422, 15.042], [8.87, 0.717, 21.89], [2.091, 6.28, 19.648], [7.117, 7.376, 21.4], [5.363, 0.902, 19.742], [3.618, 3.385, 22.988], [3.61, 2.129, 21.405], [5.368, 7.342, 23.351], [1.867, 0.72, 21.89], [6.461, 3.465, 17.29], [5.37, 5.968, 21.883], [3.617, 8.634, 22.986], [1.87, 4.535, 23.418], [1.604, 6.461, 16.512], [0.22, 1.414, 17.768], [0.115, 7.375, 21.402], [7.118, 7.405, 19.371], [1.836, 0.015, 17.79], [3.538, 2.335, 19.292], [5.371, 4.534, 23.412], [0.116, 2.126, 21.407], [3.207, 9.026, 18.209], [5.266, -0.385, 18.048], [5.369, 0.718, 21.888], [8.869, 2.09, 23.36], [1.866, 7.342, 23.358], [5.368, 9.782, 23.415], [1.869, 9.784, 23.416], [3.618, -0.397, 21.596], [7.118, 2.126, 21.404], [5.346, 3.454, 19.633], [8.876, 5.223, 17.679], [6.987, 2.25, 19.193], [0.004, 2.697, 19.276], [3.727, 7.506, 19.387], [1.848, 3.454, 19.517], [3.568, 3.835, 17.737], [0.118, 8.631, 22.987], [7.119, 8.63, 22.985], [8.869, 9.78, 23.416], [6.812, 6.212, 17.686], [0.245, 9.287, 17.978], [5.398, 6.17, 19.81], [6.061, 2.289, 15.671], [8.696, 6.213, 19.607], [7.119, -0.399, 21.598], [2.008, 5.2, 17.968], [5.277, 4.833, 18.179], [8.867, 7.339, 23.354], [7.274, 7.714, 16.192], [0.156, 4.38, 17.925], [7.12, 3.384, 22.985], [5.437, 8.691, 19.448], [8.867, 4.533, 23.414], [3.766, 1.02, 17.666], [0.119, 3.382, 22.991], [2.018, 0.841, 19.685], [5.367, 2.093, 23.356], [5.518, 8.823, 16.411], [0.119, -0.401, 21.597], [0.12, 4.848, 21.598], [1.867, 2.093, 23.362], [8.87, 5.967, 21.885], [3.61, 7.378, 21.402], [8.776, 0.999, 19.65], [3.617, 4.852, 21.597], [6.827, 0.952, 17.546], [9.07, 7.036, 16.736], [10.313, 9.771, 11.786], [5.126, 2.237, 12.209], [9.126, -0.104, 17.906], [8.391, 5.232, 13.124], [3.386, 2.312, 13.274], [6.981, 6.95, 10.391], [5.567, 8.67, 13.654], [6.885, 0.748, 14.74], [7.694, 8.883, 18.104], [0.844, 8.953, 13.639], [0.202, 8.137, 15.796], [2.865, 6.439, 12.246], [7.506, 1.374, 11.898], [6.717, 3.597, 14.356], [3.413, 7.784, 16.172], [9.158, -0.161, 15.907], [7.756, 8.77, 14.523], [8.952, 0.312, 13.223]]}, "run_times": ["melt and quench of 2 cells with the learned potential PET-MAD, 64 runs (162 atoms): 1,955 to 5,903 s each on 4 vCPUs (AMD EPYC, Intel Xeon).", "r²SCAN relaxation, 127 runs (162 atoms): 81 to 926 s each on 16 vCPUs (AMD EPYC, Intel Xeon).", "HSE06 single point, 4 runs (162 atoms): 489 to 983 s each on 16 vCPUs (AMD EPYC, Intel Xeon)."]}